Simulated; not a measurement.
{"formula": "SrRu2O6", "space_group": "P-31m", "property": "barrier to an ion's migration", "of": {"ion": "Sr", "charge": 2, "mechanism": "vacancy", "path": "the easiest"}, "method": {"name": "HSE06 in a supercell, on paths from nudged elastic bands in the learned potential PET-OMat", "program": "The DFT code, with UPET 0.3.1 and ASE 3.30 for the paths", "known_error": "In our tests on 21 barriers of charged defects in insulators, nearly all of them vacancies, HSE06 missed the measured one by 0.16 eV on average and was too low in 17, where r²SCAN missed by 0.13 eV; none of those tests was on a magnet."}, "notes": ["The barrier is the least energy, above the lowest form of one isolated vacancy, at which the hops that were found join into an endless path. The energy to make the vacancy, its binding to other defects, and zero-point motion are left out.", "The supercell has 54 atoms and repeats every 9.0 Å, with the crystal's lattice held. The vacancy is made by removing Sr²⁺, against a uniform background charge, so no polaron goes with it. The lattice is r²SCAN's, and HSE06's own could give another barrier. The potential has no notion of charge, so its own energies may be those of another charge.", "The potential's own values and the size corrections come from structures that the learned potential PET-OMat relaxed and DFT didn't. The potential was trained on PBE, and has no notion of charge.", "Each energy has its own size correction, for the strain between the defect and its periodic copies, which the potential finds in a cell of 324 atoms. By a sum over point charges, the charge's interaction with its copies makes the barrier too high by about 2.6 eV divided by the static permittivity, which wasn't calculated.", "HSE06 samples the supercell's whole zone with one special k-point.", "The search follows a limited number of forms and hops, and can miss a lower path.", "Fixed settings of the search for hops, unless a run says otherwise: BFGS relaxes the defect's forms to 0.015 eV/Å or for 150 steps, whichever comes first. A band starts with 5 to 9 images between its ends, and has springs of 1 eV/Å² and the improved tangent. FIRE moves it to 0.3 eV/Å or for 25 steps, and then, with its top image climbing and looser limits for the others, to 0.04 eV/Å or for 80 steps. A band that passes a resting place is split there. A top image that hasn't settled is then moved on its own, by BFGS. A hop is given up if its ends relax to other places, if over 0.12 eV/Å is left on its top image, or if an atom jumps over 2.2 Å between images. In a larger cell BFGS relaxes each form and saddle to 0.01 eV/Å or for 110 steps, with a saddle kept from moving along its band. Any band still running 120 minutes into the search is stopped, and so is any relaxation at 180 minutes.", "Fixed settings of DFT's correction of a hop: it takes up to 10 quasi-Newton steps, which start from the potential's force constants and move no atom over 0.2 Å. They end once the next is predicted to change the energy by under 0.02 eV, or 0.06 after the last that is allowed, and that change is added. A saddle whose first forces reach 0.15 eV/Å (rms) is also tested by a step off it, if any step is left. HSE06 takes its own such steps after the semilocal functional's, from that one's geometry and force constants wherever it has settled the cell.", "The remaining notes are on the crystal's structure and ground state.", "r²SCAN can choose the wrong magnetic order, or give one to a crystal that really has none."], "caution": "Some of these results are doubtful; see the notes after them.", "structure": {"cell": {"a": 5.216, "c": 5.255}, "sites": [["Sr", "1a", 0, 0, 0], ["Ru", "2d", "1/3", "2/3", 0.5], ["O", "6k", 0.379, 0, 0.2999]], "relaxed_in": "r²SCAN", "starting_structure": "a calculated one from the Materials Project"}, "values": {"barrier_eV": 2.22, "path_crosses_the_crystal": "in the ab plane", "hops_calculated_in_DFT": [{"between": "two Sr sites", "length_Å": 5.22, "direction": "along a", "saddle_above_the_lowest_form_eV": 2.22}], "neighbours_of_the_moving_ion": {"at_the_limiting_saddle": "4 O at 2.24 to 2.60 Å, 2 more O at 2.72 to 2.97 Å and 2 Ru at 3.06 Å", "nearest_other_atom_there": "O at 3.10 Å", "nearest_O_there_had_they_not_moved": "1.78 to 2.64 Å", "nearest_O_when_it_is_on_its_lattice_site": "6 at 2.53 Å"}, "size_correction_in_the_barrier_eV": -0.2, "by_the_learned_potential_alone": {"barrier_eV": 1.8, "energies_along_the_limiting_hop_without_size_correction_eV": [0.0, 0.3, 1.04, 1.71, 2.01, 1.99, 2.0, 1.73, 1.08, 0.3, 0.0], "limiting_hop_bows_by_Å": 0.8}}, "ground_state": {"method": "r²SCAN", "program": "dft", "energy_above_hull_meV_per_atom": 0, "magnetic_order": "antiferromagnetic"}, "notes_on_the_results": {"notes": ["For comparison, r²SCAN by the DFT code puts the limiting saddle 2.14 eV above the same form of the vacancy, with the same correction for the cell's size, where HSE06 has 2.22.", "The supercell's net moment is 0.0 μB with the vacancy at rest, and 0.0 at the saddle. Each was started from one pattern of spins, and other states of the spins or orbitals, which weren't searched, could shift the barrier.", "On the vacancy as r²SCAN had relaxed it, HSE06 found forces of 0.27 eV/Å (rms), and took 1 step, which moved atoms by up to 0.04 Å. On the saddle as r²SCAN had relaxed it, HSE06 found forces of 0.30 eV/Å (rms), and took 1 step, which moved atoms by up to 0.12 Å.", "HSE06's barrier was sought only for the easiest path. In the semilocal functional, the easiest path takes 2.14 eV, and joining hops into one network in all three directions takes 3.32 eV, by a calculation that rests partly on structures which only the potential relaxed.", "To the potential this lattice is squeezed, with a mean pressure of 3.5 GPa, which can shift its own values. PET-OMat takes no spins as input, and learned mostly from parallel ones.", "In the supercell the potential has 2.01 eV for the saddle that limits its own easiest path, and on the same structures, with no atom moved, a second potential, MACE-MPA-0, has 1.83 eV.", "The remaining notes are on the crystal's structure and ground state.", "Without a U, the gap in r²SCAN of a compound with moments on an open d shell can be several times too narrow.", "The ground state leaves out spin–orbit coupling, which is strong on Ru, and can change or remove the moments, and with them the order and any gap."]}, "run_times": {"this_property": ["PBEsol+U single point (18 atoms, 12 k-points, spin-polarised): 5 s on 4 vCPUs (AMD EPYC).", "HSE06 single point, 7 runs (spin-polarised): from 34 s (18 atoms, 12 k-points) to 3.0 min (53 atoms, 1 k-point, charged cell) on 16 vCPUs (AMD EPYC), summing to 16 min.", "r²SCAN single point, 7 runs (spin-polarised): from 6 s (18 atoms, 12 k-points) to 30 s (53 atoms, 1 k-point, charged cell) on 4 vCPUs (AMD EPYC), summing to 2.9 min.", "The learned potential PET-OMat, relaxations and nudged elastic bands for a vacancy's hops (53 atoms, at least 2 paths, minima and saddles relaxed again with 323 atoms): 2.8 min on 16 vCPUs (AMD EPYC).", "The learned potential PET-OMat, finite-difference Hessian to precondition DFT's steps, 2 runs (53 atoms): 33 to 37 s each on 4 vCPUs (AMD EPYC).", "Together these used 5.2 vCPU-hours."]}}